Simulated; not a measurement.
{"formula": "LaTiPd6", "space_group": "P4/mmm", "property": "electric field gradients and quadrupole couplings", "method": {"name": "r²SCAN", "program": "our DFT code", "known_error": "In our tests on 74 crystals, 83 quadrupole couplings of various elements lay typically 10% from the measured ones, and within 25% four times in five, though small ones can be far off."}, "notes": ["The gradients are for atoms at rest. Vzz is the tensor's principal value of largest size. A coupling is the size of eQVzz/h, for the isotope's tabulated quadrupole moment Q (Stone, IAEA, INDC(NDS)-0833, 2021). A site's number counts its element's sites in the structure's order."], "caution": "Some of these results are doubtful; see the notes after them.", "values": {"sites": {"La": {"Vzz_1e21_V_per_m2": -1.12, "asymmetry": 0.0, "Vzz_axis": "along c", "isotope": "139La", "quadrupole_coupling_size_MHz": 5.58, "highest_NQR_line_MHz": 1.19}, "Ti": {"Vzz_1e21_V_per_m2": -1.03, "asymmetry": 0.0, "isotope": "49Ti", "quadrupole_coupling_size_MHz": 6.15, "highest_NQR_line_MHz": 1.32}, "Pd1": {"Vzz_1e21_V_per_m2": -14.2, "asymmetry": 0.0, "isotope": "105Pd", "quadrupole_coupling_size_MHz": 227, "highest_NQR_line_MHz": 68.0}, "Pd2": {"Vzz_1e21_V_per_m2": -7.73, "asymmetry": 0.0, "isotope": "105Pd", "quadrupole_coupling_size_MHz": 123, "highest_NQR_line_MHz": 37.0}, "Pd3": {"Vzz_1e21_V_per_m2": -10.8, "asymmetry": 0.07, "isotope": "105Pd", "quadrupole_coupling_size_MHz": 173, "highest_NQR_line_MHz": 51.8}}}, "structure": {"cell": {"a": 4.063, "c": 8.057}, "sites": [["La", "1a", 0, 0, 0], ["Ti", "1b", 0, 0, 0.5], ["Pd", "1c", 0.5, 0.5, 0], ["Pd", "1d", 0.5, 0.5, 0.5], ["Pd", "4i", 0, 0.5, 0.2743]], "relaxed_in": "r²SCAN", "starting_structure": "a calculated one from the Alexandria database"}, "ground_state": {"method": "r²SCAN", "program": "our DFT code", "energy_above_hull_meV_per_atom": 25, "magnetic_order": "none"}, "notes_on_the_results": {"notes": ["The gradient at Pd1, Pd2 and Pd3 is what is left of large parts that cancel. In our repeats of gradients over 0.3 × 10²¹ V/m² that passed our other checks, our DFT code's and VASP's sizes differed by over a quarter at 3 of 36 sites of Pd and 12 of 55 of Pt.", "At Ti, Pd1, Pd2 and Pd3, a coarser mesh of k-points may change the gradient by up to a quarter, or by 0.04 × 10²¹ V/m² where it is small."]}, "run_times": {"this_property": ["Our DFT code, r²SCAN single point with electric field gradients (8 atoms, 2,744 k-points): 16 s on 16 vCPUs (AMD EPYC).", "Our DFT code, r²SCAN single point with electric field gradients (8 atoms, 1,440 k-points): 27 s on 4 vCPUs (AMD EPYC).", "Together these used 6.1 vCPU-minutes."]}}